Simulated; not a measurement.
{"material": "amorphous La₅₀Nb₁₉Si₁₇Bi₁₄ oxide", "nominal_atomic_percent": {"Bi": 5.05, "La": 18.02, "Nb": 6.85, "O": 63.96, "Si": 6.13}, "how_its_cells_were_made": "The learned potential PET-MAD-S 1.6 cooled 6 melts of about 100 atoms (starting temperature 3400 to 4300 K) at 75 to 94 K/ps, with its pressure corrected to DFT's, to 45% of their starting temperature, and then to 300 K in a few ps. VASP, in r²SCAN+rVV10 without spin, then relaxed each glass's atoms and volume at 0 K. Springs kept the hot anions from pairing. So fast a quench leaves more disorder than a real glass has, and the composition may really crystallise or unmix.", "cells": 6, "density": {"method": "The volume that VASP's r²SCAN+rVV10 gave after the learned potential's quench.", "known_error": "It was 4% from the measured density (root mean square) in 45 oxide glasses and dense films.", "g_per_cm3": 5.85}, "thermal_conductivity": {"method": "Calculated by the harmonic theory of Allen and Feldman, in r²SCAN+rVV10 without spin, by our plane-wave PAW DFT code. That relaxed each cell's atoms again at its volume, to 0.003 eV/Å, and found its force constants by perturbation theory, at 500 eV and Γ. They were interpolated to 4×4×4 wavevectors, with the long-ranged forces of the Born charges. A mode's diffusivity sums its couplings to the others by the heat flux, and we gave that sum's delta function a Gaussian's standard deviation of 0.9 to 0.96 meV, which is four spacings of the lower half of the modes. The modes have Bose–Einstein statistics, and the structure is frozen at every temperature. Anharmonicity, the long free paths of sound waves, any electrons' heat and a film's interfaces are left out.", "known_error": "It usually reads low, and it failed its check on films. For about 55 bulk oxide glasses at room temperature, it gave a median 0.8 of the measured value, and 0.65 to 1.1 for eight in ten. About a quarter of those were measured as diffusivities, which we multiplied by our own heat capacities. For 19 oxide and nitride films the median was 0.8 too, but that range was 0.5 to 1.6, and it predicted the changes between one laboratory's films no better than assuming none. In–Zn and In–Ga–Zn oxides read 0.45 to 0.75, and no oxide of Hf or Zr could be checked. Other temperatures are nearly unchecked, and the cold values can be much lower still, as Si₃N₄'s was at 100 K.", "numerical_tests": "In tests on three to fourteen oxide cells each, other k-points, a higher cutoff or HSE06 moved the value at 300 K by under 2%. Twice the atoms moved Al₂O₃'s by 2%, and SiO₂'s by −1 ± 8%. VASP's force constants, with our own sum, agreed within 3% in two cells.", "cautions": ["Some of these results are doubtful; see the notes after them."], "at_300_k_w_per_m_k": 0.622, "its_standard_error_over_the_cells": 0.009, "by_cell_at_300_k_w_per_m_k": {"1": 0.616, "2": 0.586, "3": 0.655, "4": 0.634, "5": 0.62, "6": 0.624}, "thermal_diffusivity_at_300_k_mm2_per_s": 0.297, "by_temperature_w_per_m_k": {"100 K": 0.358, "150 K": 0.465, "200 K": 0.538, "250 K": 0.588, "300 K": 0.622, "400 K": 0.665, "500 K": 0.689, "600 K": 0.703}, "notes_on_the_results": {"cautions": ["In cell 2, some interpolated modes away from Γ are imaginary, and are left out."]}}, "minimum_thermal_conductivity": {"method": "Cahill and Pohl's formula, for comparison, with the speeds of sound from Voigt's averages of VASP's r²SCAN+rVV10 elastic constants. For those a learned potential proposed how the ions follow a strain.", "known_error": "For about 75 oxides and nitrides, the value at 300 K was a median 1.0 times the measured one, and 0.7 to 1.6 for eight in ten. Such cells' Young's moduli average about a fifth under the measured ones, so the speeds are probably a tenth low.", "longitudinal_and_transverse_speeds_km_per_s": [4.26, 2.14], "at_300_k_w_per_m_k": 0.72, "at_high_temperature_w_per_m_k": 0.77}, "thermodynamics": {"method": "Our harmonic sums over the same r²SCAN+rVV10 modes of our DFT code, at constant volume.", "known_error": "They weren't checked against measurements. They leave out anharmonicity, expansion, the glass transition and the configurational entropy.", "heat_capacity_j_per_g_k": {"100 K": 0.174, "150 K": 0.244, "200 K": 0.294, "250 K": 0.331, "300 K": 0.358, "400 K": 0.394, "500 K": 0.415, "600 K": 0.428}, "vibrational_entropy_at_300_k_j_per_k_and_mole_of_atoms": 23.1, "zero_point_energy_mev_per_atom": 64.5}, "vibrations": {"method": "Our sums over the same harmonic r²SCAN+rVV10 modes and Allen–Feldman diffusivities of our DFT code, with the cells pooled. A participation ratio is 1 where all atoms share a mode's energy equally.", "known_error": "They weren't checked against measurements. In four cells of various glasses, VASP's wavenumbers agreed within about 5 cm⁻¹ (root mean square). So small a cell describes the lowest band poorly, and overstates a localised mode's participation ratio.", "columns": ["per cent of the modes", "their mean diffusivity in mm²/s", "per cent of the conductivity at 300 K", "their mean participation ratio at Γ", "per cent of the infrared intensity at Γ, by the Born charges of every cell"], "by_wavenumber_per_cm": {"0 to 100": [14.3, 0.462, 28.5, 0.23, 1.9], "100 to 200": [21.4, 0.311, 27.7, 0.36, 11.5], "200 to 300": [16.7, 0.245, 15.8, 0.36, 17.1], "300 to 400": [13.6, 0.26, 12.2, 0.31, 15.2], "400 to 500": [10.5, 0.235, 7.4, 0.27, 12.6], "500 to 600": [7.9, 0.242, 4.9, 0.23, 10.3], "600 to 700": [4.0, 0.248, 2.0, 0.13, 9.4], "700 to 800": [3.1, 0.134, 0.7, 0.08, 5.6], "800 to 900": [4.6, 0.058, 0.3, 0.07, 6.8], "900 to 1000": [3.4, 0.098, 0.3, 0.06, 8.5], "1000 to 1100": [0.7, 0.061, 0.0, 0.05, 1.2]}}, "dielectric_response": {"method": "Perturbation theory in r²SCAN+rVV10 by our DFT code, on a shifted 2×2×2 mesh, with the ions' part from the harmonic modes at Γ. One soft mode can dominate that part in a cell, so these are medians over every cell.", "known_error": "These weren't themselves checked against measurements. In 356 oxide cells both constants were a median 2% above those of a method in VASP, whose static constant erred by about 25% against measured oxides. That one was 1.6 to 1.8 times too high for five of nine films with much La or Zr, and only 0.4 to 0.6 of the four highest measured constants, those of Nb₂O₅, SrTa₂O₆, LaLuO₃ and a bismuth borate.", "electronic_dielectric_constant": 4.07, "static_dielectric_constant": 21.3, "mean_born_charges_e": {"Bi": 3.73, "La": 4.23, "Nb": 5.27, "O": -2.36, "Si": 3.27}}, "run_times": ["r²SCAN+rVV10 relaxation, perturbation theory with a field and Allen–Feldman sums in our DFT code, 6 runs (100 to 102 atoms): 671 to 735 s each on 16 vCPUs (AMD EPYC)."]}